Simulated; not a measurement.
{"formula": "Co2Rh", "space_group": "C2/m", "property": "Bader charges", "method": {"name": "r²SCAN, with Bader's analysis of the density", "program": "our DFT code", "known_error": "In our tests on over 100 crystals, our DFT code's and VASP's mean charges of an element differed by 0.01 e in the median, and by about 0.3 e at most, in perchlorates, where our DFT code's match a calculation with all the electrons."}, "notes": ["Sites are numbered by element in the order of the structure's list, and are given only where an element's atoms differ by 0.05 e or more.", "A Bader charge is not an oxidation state: in a salt it's usually smaller, and in an alloy it also counts how the atoms share the space.", "Our own script averages the atoms' charges, and gives any maximum of the density on a bond between two like atoms of a non-metal or metalloid to those atoms.", "Electrons between the atoms, as in an electride, count as an atom's unless the density has a maximum there.", "The remaining notes are on the crystal's structure and ground state.", "r²SCAN puts the magnetic metals Cr, Fe and Co too low in energy beside many of their compounds, so one that has been made can seem unstable, most of all where that element is among its competing phases.", "r²SCAN can give a metal moments that are too large, or that the real one lacks, and can choose the wrong order."], "caution": "The crystal's structure or ground state is in some doubt; see the notes after the results.", "structure": {"cell": {"a": 9.15, "b": 2.752, "c": 6.073, "beta": 108.82}, "sites": [["Co", "4i", 0.0259, 0, 0.2495], ["Co", "4i", 0.346, 0, 0.9589], ["Rh", "4i", 0.3323, 0, 0.3851]], "relaxed_in": "r²SCAN", "starting_structure": "a calculated one from the Alexandria database"}, "values": {"mean_charges_e": {"Co": 0.18, "Rh": -0.36}, "charges_of_unlike_sites_e": {"Co1": 0.23, "Co2": 0.13}, "mean_basin_volumes_Å3": {"Co": 10.6, "Rh": 15.0}}, "ground_state": {"method": "r²SCAN", "program": "our DFT code", "energy_above_hull_meV_per_atom": 10, "magnetic_order": "ferromagnetic"}, "notes_on_the_results": {"notes": ["The remaining notes are on the crystal's structure and ground state.", "The ground state leaves out spin–orbit coupling, which is strong on Rh, and can change or remove the moments, and with them the order and any gap."]}, "run_times": {"this_property": ["Our DFT code, r²SCAN single point with Bader charges (6 atoms, 1,440 k-points, spin-polarised): 49 s on 16 vCPUs (AMD EPYC)."]}}